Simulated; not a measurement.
{"formula": "TiNb2Pt", "space_group": "Ama2", "property": "relaxed structure and formation energy", "method": {"name": "r²SCAN", "program": "our DFT code", "known_error": "On alloys and other crystals with few anions or none in our tests, it missed measured formation enthalpies by 0.05 eV per atom and volumes by 1.5% on average. Its competing phases and elements may have used any of our builds. Put on one zero, their energies agreed within 0.13 meV per atom in nine of ten, but about one magnetic run in fifty ended in another state."}, "notes": ["A learned potential took the relaxation's first steps, and DFT finished it. No distortion of lower symmetry was looked for, except any that an order of spins or orbitals brings, so the crystal may be unstable against one.", "The values with spin–orbit coupling rest on a further run, with no atom moved. All the others leave it out.", "The hull is built from a list of measured and predicted phases of these elements, in the same method. Most of those were relaxed by a learned potential and then loosely by DFT, which in a few left the potential's cell as it was.", "In our tests the cohesive energies of 22 transition metals missed by 0.4 eV per atom on average, and a compound carries its elements' errors in proportion.", "The states at the Fermi level are averaged over about 0.1 eV.", "A label such as Nb1 counts that element's sites, in the structure's order.", "The formation energy is relative to ω-Ti (lower in r²SCAN than its usual form), bcc Nb and fcc Pt."], "values": {"formation_energy_eV_per_atom": -0.579, "energy_above_hull_meV_per_atom": 0, "cohesive_energy_eV_per_atom": 6.39, "band_gap_eV": 0.0, "states_at_fermi_level_per_eV_per_atom": 0.59, "unenhanced_sommerfeld_coefficient_mJ_per_K2_per_mol_of_atoms": 1.38, "density_g_per_cm3": 10.6, "volume_Å3_per_atom": 16.8, "magnetic_order": "none", "formation_energy_with_spin_orbit_eV_per_atom": -0.588, "band_gap_with_spin_orbit_eV": 0.0, "states_at_fermi_level_with_spin_orbit_per_eV_per_atom": 0.59, "dimensions_of_bonding": 3, "is_polar": true, "nearest_neighbours_Å": {"Ti–Nb": 2.55, "Nb–Nb": 2.57, "Ti–Pt": 2.83}, "neighbours": {"Ti": "8 Nb (2 at 2.55 to 2.56 and 6 at 3.11 to 3.15 Å), 4 Pt (1 at 2.83, 2 at 2.86 and 1 at 2.87 Å) and 2 Ti at 3.14 Å", "Nb1": "6 Nb (2 at 2.57, 2 at 3.13 and 2 at 3.15 Å), 4 Pt (2 at 2.84 and 2 at 2.89 Å) and 4 Ti (2 at 3.11 and 2 at 3.15 Å)", "Nb2": "4 Ti (1 at 2.55, 1 at 2.56 and 2 at 3.14 Å), 4 Pt (1 at 2.84, 2 at 2.88 and 1 at 2.89 Å) and 6 Nb (2 at 3.13, 2 at 3.14 and 2 at 3.15 Å)", "Pt": "4 Ti (1 at 2.83, 2 at 2.86 and 1 at 2.87 Å) and 8 Nb (3 at 2.84, 2 at 2.88 and 3 at 2.89 Å) [icosahedron]"}, "lowest_mixture_of_other_formulas": [{"formula": "TiNb5Pt2", "space_group": "P-4m2", "share_of_atoms": 0.5, "formation_energy_eV_per_atom": -0.523, "structure_is_from": "OQMD"}, {"formula": "Ti3Nb3Pt2", "space_group": "R32", "share_of_atoms": 0.5, "formation_energy_eV_per_atom": -0.625, "structure_is_from": "OQMD"}], "energy_above_that_mixture_meV_per_atom": -5}, "structure": {"cell": {"a": 5.137, "b": 7.245, "c": 7.22}, "sites": [["Ti", "4b", 0.25, 0.1242, 0], ["Nb", "4a", 0, 0, 0.3723], ["Nb", "4b", 0.25, 0.375, 0.2499], ["Pt", "4b", 0.25, 0.2538, 0.6242]], "relaxed_in": "r²SCAN", "before_relaxation": {"source": "a guess, made by putting other elements into another crystal's structure, and relaxing or resizing it with learned potentials", "space_group": "Ama2", "cell": {"a": 5.129, "b": 7.255, "c": 7.238}, "sites": [["Ti", "4b", 0.25, 0.1238, 0], ["Nb", "4a", 0, 0, 0.3746], ["Nb", "4b", 0.25, 0.375, 0.2507], ["Pt", "4b", 0.25, 0.256, 0.6258]]}}, "notes_on_the_results": {"notes": ["An estimate puts this formula's other structure higher. It rests on a stored DFT result in VASP's r²SCAN+D4, shifted by a fit to the scale of our DFT code's r²SCAN. Only the shift depends on a structure that a learned potential relaxed. The nearest is in space group P4_2/mmc, and is estimated to lie about 20 meV per atom higher.", "The relaxed crystal is itself among the listed phases, one built by analogy with a form of TiV₂Pt.", "No lower state came from starting with parallel or opposed spins."]}, "run_times": {"relaxation_and_ground_state": ["The learned potential PET-MAD, first guess at the structure, which DFT may not use (8 atoms): 11 s on 4 vCPUs (Intel Xeon).", "Our DFT code, r²SCAN single point, 8 runs (8 atoms): from 12 s (250 k-points, light settings) to 38 s (250 k-points, spin-polarised, light settings) on 4 vCPUs (AMD EPYC), summing to 3.1 min.", "Our DFT code, r²SCAN single point, 4 runs (16 atoms, 128 k-points, spin-polarised, light settings): 17 to 22 s each on 16 vCPUs (AMD EPYC), summing to 79 s.", "Our DFT code, r²SCAN relaxation (8 atoms, 250 k-points, 5 steps): 11 s on 16 vCPUs (AMD EPYC).", "Our DFT code, r²SCAN single point with band energies (8 atoms, 320 k-points, bands at 272 k-points): 13 s on 16 vCPUs (AMD EPYC).", "Our DFT code, r²SCAN single point with density of states (8 atoms, 128 k-points, 1,024-point k-mesh for the density of states): 28 s on 4 vCPUs (AMD EPYC).", "Our DFT code, r²SCAN+SOC single point with density of states (8 atoms, 128 k-points, 1,024-point k-mesh for the density of states): 28 s on 16 vCPUs (AMD EPYC).", "Together these used 50 vCPU-minutes."]}}